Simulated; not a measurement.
{"formula": "Sn2P2S6", "space_group": "Pc", "property": "the gap, split-off energies, and Rashba and valley splittings of an insulator", "method": {"name": "a study of the band edges with spin–orbit coupling, starting from the crystal as relaxed in r²SCAN", "program": "dft", "settings": {"functional": "r2SCAN"}, "run_in": "r²SCAN with spin–orbit coupling", "as_run": ["The DFT code calculated the crystal again in r²SCAN with spin–orbit coupling, self-consistently and with no atom moved."], "in_general": "The DFT code finds the band edges self-consistently with spin–orbit coupling, on the ground state's structure. A Rashba or other linear coefficient is half the slope at which the spins' branches part, from where time reversal joins them. In r²SCAN, split-off energies lie typically 5% under the measurements in Carrier and Wei (arXiv:cond-mat/0403409). One giant Rashba splitting matches Sakano's photoemission (arXiv:1205.3005). The gaps are too narrow. The DFT code gives the levels and spins. Our own scripts take their differences and slopes, and take the crystal field out of a split-off energy by Hopfield's model."}, "notes": ["The DFT code calculated the crystal again in r²SCAN with spin–orbit coupling, self-consistently and with no atom moved."], "values": {"band_gap_with_spin–orbit_coupling_in_r²SCAN_in_eV": 2.34, "split-off_energy_of_the_valence_edge_in_r²SCAN_in_eV": null, "spin_splitting_at_the_valence_edge_in_r²SCAN_in_meV": 7, "linear_coefficient_of_the_valence_edge's_spin_splitting_in_r²SCAN_in_eV_Å": null, "share_of_Rashba's_pattern_in_the_valence_edge's_spins_in_r²SCAN_in_%": null, "share_of_the_valence_edge's_spins_on_one_axis_in_r²SCAN_in_%": null, "overall_share_of_the_valence_edge's_spins_on_one_axis_in_r²SCAN_in_%": null, "split-off_energy_of_the_conduction_edge_in_r²SCAN_in_eV": null, "spin_splitting_at_the_conduction_edge_in_r²SCAN_in_meV": 18, "linear_coefficient_of_the_conduction_edge's_spin_splitting_in_r²SCAN_in_eV_Å": null, "share_of_Rashba's_pattern_in_the_conduction_edge's_spins_in_r²SCAN_in_%": null, "share_of_the_conduction_edge's_spins_on_one_axis_in_r²SCAN_in_%": null, "overall_share_of_the_conduction_edge's_spins_on_one_axis_in_r²SCAN_in_%": null, "valley_splitting_of_the_valence_edge_in_r²SCAN_in_meV": 7}, "structure": {"cell": {"a": 6.601, "b": 7.577, "c": 11.885, "beta": 123.88}, "sites": [["Sn", "2a", 0, 0.1042, 0], ["Sn", "2a", 0.4599, 0.3623, 0.5175], ["P", "2a", 0.08, 0.3628, 0.6414], ["P", "2a", 0.3289, 0.1435, 0.7708], ["S", "2a", 0.101, 0.0527, 0.2494], ["S", "2a", 0.3121, 0.4507, 0.1524], ["S", "2a", 0.4889, 0.0681, 0.6723], ["S", "2a", 0.5569, 0.2309, 0.9612], ["S", "2a", 0.8575, 0.2513, 0.4562], ["S", "2a", 0.905, 0.4525, 0.726]], "relaxed_in": "r²SCAN", "starting_structure": "a measured one from the Crystallography Open Database"}, "notes_on_the_results": {"notes": ["Band gap with the coupling: 2.34 eV, indirect, from a point near k = (0.16, 0.31, −0.19) to a point near k = (0.5, 0.21, −1), against 2.38 eV without it. Here k is in the reciprocal axes of the conventional cell.", "Without the coupling, neither edge is a threefold level that lies clear of the other bands, so no split-off energy is given.", "Spins at the valence edge: the band's two branches lie 7.2 meV apart. The edge is a valley away from the k-points at which time reversal makes them meet, so it has no linear coefficient. Of such points the band comes nearest to the edge at the zone-boundary point k = (0, 0.5, 0), 42 meV lower, near which its branches part by 2αk, with α of 0.09 eV Å across [1 0 −1] and next to nothing along it.", "Spins at the conduction edge: the band's two branches lie 18 meV apart. The edge lies 0.173 Å⁻¹ from the zone-boundary point k = (0.5, 0, −1), where time reversal makes them meet, and 26 meV lower than the band there. That is more than the splitting, so the edge has been moved by something else, and no linear coefficient describes it. Close to that point the band's branches part by 2αk, with α of 0.23 eV Å roughly along [3 0 1], 0.05 along [0 1 0], and next to nothing at right angles to both, which doesn't count as the edge's."]}, "run_times": {"this_calculation": ["r²SCAN+SOC single point with band energies (20 atoms, 24 k-points, with a search for the band edges over many further k-points): 2.0 min on 16 vCPUs (AMD EPYC)."]}}